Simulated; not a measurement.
{"formula": "Zr3PS3", "space_group": "I4_132", "property": "Bader charges", "method": {"name": "r²SCAN, with Bader's analysis of the density", "program": "our DFT code", "known_error": "In our tests on over 100 crystals, our DFT code's and VASP's mean charges of an element differed by 0.01 e in the median, and by about 0.3 e at most, in perchlorates, where our DFT code's match a calculation with all the electrons."}, "notes": ["A Bader charge is not an oxidation state: in a salt it's usually smaller, and in an alloy it also counts how the atoms share the space.", "Our own script averages the atoms' charges, and gives any maximum of the density on a bond between two like atoms of a non-metal or metalloid to those atoms."], "caution": "The crystal's structure or ground state is in some doubt; see the notes after the results.", "values": {"mean_charges_e": {"Zr": 1.89, "P": -1.94, "S": -1.24}, "mean_basin_volumes_Å3": {"Zr": 13.2, "P": 22.5, "S": 26.5}}, "structure": {"cell": {"a": 10.423}, "sites": [["Zr", "24g", 0.125, 0.12, 0.37], ["P", "8a", 0.125, 0.125, 0.125], ["S", "24h", 0.125, 0.3762, 0.8738]], "relaxed_in": "r²SCAN", "starting_structure": "a calculated one from the Alexandria database"}, "ground_state": {"method": "r²SCAN", "program": "our DFT code", "energy_above_hull_meV_per_atom": 0, "magnetic_order": "none"}, "notes_on_the_results": {"notes": ["The remaining notes are on the crystal's structure and ground state.", "In r²SCAN, a gap as narrow as this crystal's is often half the real one, or less."]}, "run_times": {"this_property": ["Our DFT code, r²SCAN single point with Bader charges (28 atoms, 4×4×4 k-mesh): 57 s on 4 vCPUs (Intel Xeon)."]}}